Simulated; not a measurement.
{"formula": "HfZrAu2Ga2", "space_group": "P-6m2", "property": "relaxed structure and formation energy", "method": {"name": "r²SCAN", "program": "our DFT code", "known_error": "On alloys and other crystals with few anions or none in our tests, it missed measured formation enthalpies by 0.05 eV per atom and volumes by 1.5% on average. Its competing phases and elements may have used any of our builds. Put on one zero, their energies agreed within 0.13 meV per atom in nine of ten, but about one magnetic run in fifty ended in another state."}, "notes": ["A learned potential took the relaxation's first steps, and DFT finished it. No distortion of lower symmetry was looked for, except any that an order of spins or orbitals brings, so the crystal may be unstable against one.", "The values with spin–orbit coupling rest on a further run, with no atom moved. All the others leave it out. In our tests on six compounds, our DFT code and VASP differed by 0.01 eV per atom on average in the coupling's effect on the formation energy.", "In our tests the cohesive energies of 22 transition metals missed by 0.4 eV per atom on average, and a compound carries its elements' errors in proportion.", "The states at the Fermi level are averaged over about 0.1 eV.", "Our list of phases has no other structure of this formula, so none was compared."], "structure": {"cell": {"a": 4.322, "c": 6.802}, "sites": [["Hf", "1a", 0, 0, 0], ["Zr", "1b", 0, 0, 0.5], ["Au", "2h", "1/3", "2/3", 0.2085], ["Ga", "2i", "2/3", "1/3", 0.2898]], "relaxed_in": "r²SCAN", "before_relaxation": {"source": "a calculated one, made by putting other elements into a structure from the Materials Project or the Crystallography Open Database and relaxing it with the learned potential PET-OMat", "space_group": "P-6m2", "cell": {"a": 4.381, "c": 6.742}, "sites": [["Hf", "1a", 0, 0, 0], ["Zr", "1b", 0, 0, 0.5], ["Au", "2h", "1/3", "2/3", 0.2111], ["Ga", "2i", "2/3", "1/3", 0.2877]]}}, "values": {"formation_energy_eV_per_atom": -0.641, "energy_above_hull_meV_per_atom": 0, "cohesive_energy_eV_per_atom": 4.74, "band_gap_eV": 0.0, "states_at_fermi_level_per_eV_per_atom": 0.29, "unenhanced_sommerfeld_coefficient_mJ_per_K2_per_mol_of_atoms": 0.69, "density_g_per_cm3": 12.12, "volume_Å3_per_atom": 18.34, "magnetic_order": "none", "formation_energy_with_spin_orbit_eV_per_atom": -0.675, "band_gap_with_spin_orbit_eV": 0.0, "states_at_fermi_level_with_spin_orbit_per_eV_per_atom": null, "dimensions_of_bonding": 3, "is_polar": false, "nearest_neighbours_Å": {"Au–Ga": 2.56, "Hf–Au": 2.87, "Zr–Ga": 2.88}, "neighbours": {"Hf": "6 Au at 2.87 Å, 6 Ga at 3.18 Å and 2 Zr at 3.40 Å", "Zr": "6 Ga at 2.88 Å, 6 Au at 3.19 Å and 2 Hf at 3.40 Å", "Au": "3 Ga at 2.56 Å, 1 Au at 2.84 Å, 3 Hf at 2.87 Å and 3 Zr at 3.19 Å", "Ga": "3 Au at 2.56 Å, 1 Ga at 2.86 Å, 3 Zr at 2.88 Å and 3 Hf at 3.18 Å"}, "lowest_mixture_of_other_formulas": [{"formula": "HfAuGa", "space_group": "P6_3mc", "share_of_atoms": 0.5, "formation_energy_eV_per_atom": -0.586, "structure_is_from": "our own calculations"}, {"formula": "ZrAuGa", "space_group": "P-6m2", "share_of_atoms": 0.5, "formation_energy_eV_per_atom": -0.68, "structure_is_from": "the Materials Project"}], "energy_above_that_mixture_meV_per_atom": -8}, "notes_on_the_results": {"notes": ["The hull is built from a list of measured and predicted phases of these elements, in the same method. Most of those were relaxed by a learned potential and then loosely by DFT, which in a few left the potential's cell as it was. Where a further search of such a phase's structure and magnetic order ended lower and lowers the hull, that result counts.", "The formation energy is relative to hcp Hf, ω-Zr (lower in r²SCAN than its usual form), fcc Au and α-Ga.", "The relaxed crystal is itself among the listed phases, one from OQMD.", "No lower state came from starting with parallel or opposed spins.", "It has no gap, as the valence and conduction bands overlap, by at least 0.65 eV.", "With spin–orbit coupling it has no gap, as the valence and conduction bands overlap by at least 0.64 eV. Without it there is none, as they overlap by at least 0.65 eV. The two overlaps come from different k-points, so a change in them needn't all be the coupling's.", "No value is given for the states at the Fermi level with spin–orbit coupling, since the states vary too steeply with energy there for an average to describe them."]}, "run_times": {"relaxation_and_ground_state": ["Our DFT code, r²SCAN single point, 10 runs: from 9 s (6 atoms, 320 k-points, light settings) to 49 s (12 atoms, 160 k-points, spin-polarised, light settings) on 4 vCPUs (AMD EPYC), summing to 3.3 min.", "Our DFT code, r²SCAN single point (12 atoms, 256 k-points, spin-polarised, light settings): 23 s on 16 vCPUs (AMD EPYC).", "Our DFT code, r²SCAN relaxation (6 atoms, 486 k-points, 5 steps): 24 s on 4 vCPUs (AMD EPYC).", "Our DFT code, r²SCAN single point with band energies, 3 runs (6 atoms, 486 k-points): from 13 s (bands at 14 k-points) to 25 s (bands at 174 k-points) on 4 vCPUs (AMD EPYC), summing to 54 s.", "Our DFT code, r²SCAN single point with band energies (6 atoms, 486 k-points, bands at 503 k-points): 17 s on 16 vCPUs (AMD EPYC).", "Our DFT code, r²SCAN single point with density of states (6 atoms, 245 k-points, 1,960-point k-mesh for the density of states): 21 s on 4 vCPUs (AMD EPYC).", "Our DFT code, r²SCAN+SOC single point with density of states (6 atoms, 245 k-points, 1,960-point k-mesh for the density of states): 23 s on 16 vCPUs (AMD EPYC).", "Our DFT code, r²SCAN+SOC single point with band energies (6 atoms, 245 k-points, bands at 10 k-points): 29 s on 4 vCPUs (AMD EPYC).", "Together these used 38 vCPU-minutes."]}}